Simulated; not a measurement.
{"formula": "Mg4Te3S", "space_group": "Pmn2_1", "property": "point defect", "of": {"defect": "Li on Mg's site", "site": ["Mg", "4b", 0.2308, 0.6783, 0.0009]}, "method": {"name": "r²SCAN+rVV10 supercell at one k-point, searched from several starting structures in PBEsol, corrected for its size, and set against HSE06's band edges", "program": "VASP 6.6.1, with our DFT code for the band edges and the permittivity, and pydefect 0.10.1 for the correction", "known_error": "Twenty-four acceptors' levels were 0.26 eV from measured ones on average, and mostly too deep, and localised holes were up to 0.8 eV too deep; formation energies were 0.5 eV off for Schottky and Frenkel pairs, nearly all in halides, and a like calculation of neutral oxygen vacancies was 0.8 eV off."}, "notes": ["The remaining notes are on the crystal's structure and ground state.", "The gap in r²SCAN+rVV10 is typically 20 to 30% too narrow, by our tests.", "With spin–orbit coupling a gap in r²SCAN+rVV10 is usually too narrow, so it needn't be nearer the real one than the gap without."], "caution": "Some of these results are doubtful; see the notes after them.", "structure": {"cell": {"a": 8.837, "b": 7.648, "c": 7.172}, "sites": [["Mg", "2a", 0, 0.1335, 0], ["Mg", "2a", 0, 0.8259, 0.4546], ["Mg", "4b", 0.2308, 0.6783, 0.0009], ["Te", "2a", 0, 0.1581, 0.6114], ["Te", "4b", 0.2481, 0.3301, 0.1127], ["S", "2a", 0, 0.8285, 0.1112]], "relaxed_in": "r²SCAN+rVV10", "starting_structure": "a calculated one from the Alexandria database"}, "values": {"host_band_gap_eV": 3.34, "stable_charges": [0, -1], "further_charges_may_be_stable": true, "transition_levels": [{"charges": "0/-1", "above_valence_band_eV": 0.93, "below_conduction_band_eV": 2.41, "kind": "hole localised at the defect"}], "formation_energy_with_fermi_level_at_valence_band_top_eV": {"0": 0.97, "-1": 1.91}, "formation_energy_with_fermi_level_in_mid_gap_eV": 0.24, "growth_for_these_energies": {"favours_the_defect": "most", "chemical_potentials_from_elements_at_0_K_eV": {"Li": -1.72, "Mg": -1.97}, "in_equilibrium_with": ["the phases into which the crystal would decompose, in its place", "solid MgTe from the Materials Project", "solid Li₂Te from the Materials Project", "solid MgTe₂ from the Materials Project"]}, "unpaired_electrons": {"0": 1, "-1": 0}, "capture_of_a_carrier": {"charge_before": 0, "captures": "electron", "zero_phonon_line_eV": 2.41, "relaxation_energy_eV": 0.71, "mean_phonon_energy_meV": 23, "huang_rhys_factor": 30.8, "classical_barrier_to_nonradiative_capture_eV": 1.02, "emission_peak_if_radiative_eV": 1.7, "emission_width_at_300_K_eV": 0.46}}, "ground_state": {"method": "r²SCAN+rVV10", "program": "our DFT code", "energy_above_hull_meV_per_atom": 28, "magnetic_order": "none"}, "notes_on_the_results": {"notes": ["Charges from +1 to −1 were calculated, in a supercell of 48 atoms whose images lie 10.5 Å apart. There, at one mean-value k-point, away from Γ, VASP relaxed eleven defect structures with PBEsol, and then, with r²SCAN+rVV10, the best at each charge that the defect held. A relaxation stops, often at its first step in the second functional, once it is predicted to gain under 4 meV more in the first or 8 meV in the second, and that gain is counted. One that runs out of steps may have up to 50 meV left. The size correction (after Kumagai and Oba) uses a static permittivity of 7.1 to 7.6 by axis. Of three sites it is on the one that is lowest at a charge of −1, by 0.02 and 0.03 eV in PBEsol. Its other charges were started only there, and on another site its levels may differ.", "Aligned by the mean electrostatic potential, HSE06's valence-band top lies 0.30 eV below r²SCAN+rVV10's, and its conduction-band bottom 0.01 eV below r²SCAN+rVV10's, whose gap is 3.05 eV with the supercell's settings. These values leave out spin–orbit coupling, which narrows the ground state's gap by 0.18 eV. Unless it is said below, a deep level stays put while those edges move, so its depth changes by that edge's shift.", "At the level (0/−1) the hole is localised on a single Te (one with 1 Li and 3 Mg neighbours). Its energy is taken from the orbital that it empties, in the distorted cell with that orbital filled, since r²SCAN would spread it out, and moves with the valence-band top from r²SCAN to HSE06. It isn't known whether the defect can turn positive, since no starting structure put a second hole into the first one's distortion.", "At a charge of −1, it has 1 S at 2.45 Å and 3 Te at 2.75 to 2.79 Å, where Mg had 1 S at 2.47 Å and 3 Te at 2.79 Å. At a charge of 0 the defect has the localised hole. 61% of its orbital is on one Te, with 22% on another Te nearby. The first Te's 3 bonds to Mg, of 2.74 to 2.76 Å, lengthen by between 0.04 and 0.09 Å, and its bond to Li, of 2.75 Å, lengthens by 0.64 Å. The Te moves 0.48 Å relative to those neighbours.", "These energies put the crystal 28 meV per atom above its competing phases of other formulas, which is within the functional's error, so it is taken as level with them, which narrows the chemical potentials' range or fixes them.", "At a charge of 0 the defect can capture an electron from the conduction-band bottom, which frees 2.41 eV. The atoms then move, by 6.5 amu^½ Å in mass-weighted distance, and give 0.71 eV to phonons, so the emission peaks at 1.70 eV. Of that relaxation, 0.11 eV is the correction for the cell's size, mostly for the ions' polarisation beyond it. The motion and its forces are only those within the cell. By the forces that set off that motion, the phonons' mean energy is 23 meV, and so the Huang–Rhys factor is 31. That makes the band 0.30 eV wide at half its height in the cold, and 0.46 eV at 300 K. The two states' parabolas cross 1.0 eV up, which is the classical barrier to capture without light. Any error in HSE06's gap passes into these energies. Stiff modes rule the phonons' mean energy, so the Huang–Rhys factor is a lower bound. In our tests in GaN, this method's emission peaks were 0.15 to 0.9 eV too low.", "At a charge of +1 at least one starting structure didn't settle, or rearranged the whole cell, and is left out.", "With the Fermi level less than 1.43 eV below the conduction-band bottom its energy is below zero, so it would form until it had pushed the Fermi level back.", "Only the nearest neighbours are listed, so longer bonds may be left out. HSE06 often makes so wide a gap too narrow, by a few tenths of an eV or, in the widest, by over 2 eV, so levels may lie further from one edge or both than is given, and one just inside the true gap may be missed. The edges' error also passes into the formation energies of charged states, and of those with a shallow or localised carrier.", "The remaining notes are on the crystal's structure and ground state.", "Learned potentials relaxed some other structures of this formula and put them higher, and DFT didn't calculate them, so one may still be lower."]}, "run_times": {"this_property": ["Our DFT code, r²SCAN single point, 2 runs (16 atoms): 15 s (24 k-points) and 38 s (96 k-points) on 4 vCPUs (AMD EPYC).", "Our DFT code, r²SCAN single point with band energies (16 atoms, 24 k-points, bands at 57 k-points): 16 s on 16 vCPUs (AMD EPYC).", "Our DFT code, r²SCAN single point with band energies, 2 runs (16 atoms): 25 s (24 k-points, bands at 11 k-points) and 28 s (54 k-points, bands at 4 k-points) on 4 vCPUs (AMD EPYC).", "Our DFT code, HSE06 single point with band energies (16 atoms, 3×3×3 k-mesh, bands at 3 k-points): 2.4 min on 16 vCPUs (AMD EPYC).", "Our DFT code, r²SCAN DFPT Γ-point phonons, permittivity and Born charges with their ground state (16 atoms, 24 k-points, further k-points of its own for the field's response): 1.7 min on 16 vCPUs (AMD EPYC).", "pydefect, finite-size charge corrections, 18 runs: 2 to 5 s each on 4 vCPUs (AMD EPYC), summing to 44 s.", "Its runs, timed or not, include those on the perfect crystal, and any on an element, but not those behind its hull of competing phases."]}}